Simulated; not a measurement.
{"formula": "YNiCu2Zn", "space_group": "Imm2", "property": "plasma frequency and Fermi velocity", "method": {"name": "r²SCAN", "program": "The DFT code and BoltzTraP2 26.3.1", "known_error": "In our tests on 28 metals, its plasma frequencies missed the measured ones by 13% in the median and were mostly too high, most of all in the magnets Fe and FeSn, at 1.7 and 2.6 times the measured."}, "notes": ["BoltzTraP2 interpolated the bands from 422 irreducible k-points. The sums over the Fermi surface are at 300 K, without spin–orbit coupling. The plasma frequency is Drude's, unscreened. All electrons are taken to have one mean free path λ, which isn't calculated. Correlations that make electrons heavier are left out."], "values": {"plasma_frequency_eV": 5.38, "rms_fermi_velocity_1e5_m_per_s": 5.76, "resistivity_times_mean_free_path_1e-16_ohm_m2": 10.4, "lowest_plasma_frequency_eV": 4.51, "highest_plasma_frequency_eV": 5.8, "resistivity_times_mean_free_path_along_best_axis_1e-16_ohm_m2": 8.96, "resistivity_times_mean_free_path_along_worst_axis_1e-16_ohm_m2": 14.3}, "structure": {"cell": {"a": 3.809, "b": 3.842, "c": 10.708}, "sites": [["Y", "2a", 0, 0, 0], ["Ni", "2a", 0, 0, 0.3973], ["Cu", "2a", 0, 0, 0.6166], ["Cu", "2b", 0, 0.5, 0.2599], ["Zn", "2b", 0, 0.5, 0.7582]], "relaxed_in": "r²SCAN", "starting_structure": "a calculated one from the Alexandria database"}, "ground_state": {"method": "r²SCAN", "program": "dft", "energy_above_hull_meV_per_atom": 81, "magnetic_order": "none"}, "notes_on_the_results": {"notes": ["The plasma frequency is 5.80 eV along b, 5.74 along a and 4.51 along c, with a root mean square of 5.38. On their own k-mesh, these sums have 0.52 states per eV and atom at the Fermi level.", "The resistivity times λ is 8.96 × 10⁻¹⁶ Ω m² along b, 9.36 along a and 14.3 along c, with a harmonic mean of 10.4."]}, "run_times": {"this_property": ["r²SCAN single point with band energies, 3 runs (5 atoms, 576 k-points): from 23 s (bands at 152 k-points) to 43 s (bands at 320 k-points) on 4 vCPUs (AMD EPYC), summing to 1.8 min.", "BoltzTraP2, band interpolation and Boltzmann transport, 2 runs (5 atoms, 5 bands): 8 s (152 irreducible k-points) and 9 s (422 irreducible k-points) on 4 vCPUs (AMD EPYC).", "Together these used 8.1 vCPU-minutes."]}}